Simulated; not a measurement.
{"formula": "Li5TaO5", "space_group": "C2/m", "property": "point defect", "of": {"defect": "Ti on Ta's site"}, "method": {"name": "HSE06 supercell at one k-point, with the atoms held where r²SCAN left them after a search in PBEsol, and corrected for its size", "program": "VASP 6.6.1, with our DFT code for the band gap and the permittivities, and pydefect 0.10.1 for the correction", "known_error": "Only two deep acceptors' levels were checked, which were 0.06 and 0.13 eV deeper than measured."}, "notes": ["Charges from +3 to −2 were calculated, in a supercell of 88 atoms whose images lie 9.7 Å apart. There, at one mean-value k-point, away from Γ, VASP relaxed 18 defect structures with PBEsol, and then, with r²SCAN, the best at each charge that the defect held. A relaxation stops, often at its first step in the second functional, once it is predicted to gain under 4 meV more in the first or 8 meV in the second, and that gain is counted. One that runs out of steps may have up to 50 meV left. The size correction (after Kumagai and Oba) uses a static permittivity of 12 to 33 by axis.", "This Ti has no valence electron left to give once the defect's charge is −1, so at +1 the further holes are on the host's atoms. Only the nearest neighbours are listed, so longer bonds may be left out.", "The remaining notes are on the crystal's structure and ground state.", "In a wide-gap oxide of Ti, V, Nb, Ta, Mo or W, the gap in r²SCAN is typically 0 to 15% below the measured edge of absorption, by our tests."], "caution": "Some of these results are doubtful; see the notes after them.", "structure": {"cell": {"a": 9.709, "b": 3.993, "c": 5.794, "beta": 108.64}, "sites": [["Li", "2a", 0, 0, 0], ["Li", "4i", 0.2856, 0, 0.1535], ["Li", "4i", 0.3081, 0, 0.6393], ["Ta", "2c", 0, 0, 0.5], ["O", "2d", 0, 0.5, 0.5], ["O", "4i", 0.1459, 0, 0.3265], ["O", "4i", 0.1569, 0, 0.8177]], "relaxed_in": "r²SCAN", "starting_structure": "a calculated one from the Materials Project"}, "values": {"host_band_gap_eV": 5.37, "stable_charges": [1, -1, -2], "transition_levels": [{"charges": "+1/-1", "above_valence_band_eV": 1.12, "below_conduction_band_eV": 4.24}, {"charges": "-1/-2", "above_valence_band_eV": 5.36, "below_conduction_band_eV": 0.01}]}, "ground_state": {"method": "r²SCAN", "program": "our DFT code", "energy_above_hull_meV_per_atom": 4, "magnetic_order": "none"}, "notes_on_the_results": {"notes": ["VASP then ran HSE06 on five of the defect's structures and on the perfect cell, with the atoms held. Those are the states that were stable in r²SCAN or might become so, with any other spin that lay lowest in PBEsol but that neither of the two could hold, and the hybrid hasn't tested any other charge. The valence-band top is the perfect cell's highest level, moved by r²SCAN's step from its k-point to the true top, and the gap of 5.4 eV is HSE06's by our DFT code. These values leave out spin–orbit coupling, which narrows the ground state's gap by 0.05 eV.", "As the Fermi level rises through the gap, the defect's charge goes from +1 to −1, then −2. (+1/−1) lies 1.12 eV above the valence-band top and 4.24 eV below the conduction-band bottom. It takes more than one electron at once (negative U), and there the charge 0 lies 0.15 eV higher. (−1/−2) lies 5.36 eV above the valence-band top and 0.01 eV below the conduction-band bottom.", "Counting from the valence-band top, the study from r²SCAN's energies, in the same gap, has (+1/0) at 0.89 eV; (0/−1) at 1.09 eV; (−1/−2) at 5.32 eV.", "At a charge of −1, it has 6 O at 1.96 to 2.01 Å, where Ta had 6 O at 1.99 Å. At a charge of −2, with one unpaired electron and 77% of the atoms' spin on one Ti, it has 6 O at 1.99 to 2.03 Å, where Ta had 6 O at 1.99 Å. At a charge of +1, it has 6 O at 1.81 to 2.06 Å, where Ta had 6 O at 1.99 Å, and lies 0.3 Å off the site, and one O atom has moved 0.8 Å off its site, and two O have formed a bond of 1.55 Å.", "At a charge of −2, HSE06 leaves a force of 1.5 eV/Å, net of any in the perfect cell, on an atom, so that state might gain up to some tenths of an eV by relaxing.", "Where Ti has a partly filled d or f shell, its levels are less sure, since its structures and spins come from semilocal functionals, and a hybrid too can misplace such a shell. That near the conduction-band bottom, and at so high a charge, (−1/−2) may not lie in the gap at all, given the error of the correction for the cell's size.", "In the study in r²SCAN, the last electron at a charge of −2 is bound hardly more deeply, if at all, than one that traps itself in the perfect crystal, which gains 0.42 eV with its self-interaction avoided. So it may belong or pass to the host, and that charge may not be stable. In such a compound of Ta, HSE06's gap may be too wide as well as too narrow, and the levels' depths err with it.", "The remaining notes are on the crystal's structure and ground state.", "Learned potentials relaxed some other structures of this formula and put them higher, and DFT didn't calculate them, so one may still be lower."]}, "run_times": {"this_property": ["Our DFT code, r²SCAN single point (11 atoms, 100 k-points): 6 s on 4 vCPUs (AMD EPYC).", "Our DFT code, HSE06 single point with band energies (11 atoms, 50 k-points, bands at 5 k-points): 25 s on 16 vCPUs (AMD EPYC).", "Our DFT code, r²SCAN single point with band energies (11 atoms, 240 k-points, bands at 4 k-points): 8 s on 4 vCPUs (AMD EPYC).", "Our DFT code, r²SCAN DFPT Γ-point phonons, permittivity and Born charges with their ground state (11 atoms, 100 k-points, further k-points of its own for the field's response): 19 s on 16 vCPUs (AMD EPYC).", "pydefect, finite-size charge corrections, 23 runs: 2 to 4 s each on 4 vCPUs, summing to 67 s.", "Its runs, timed or not, include those on the perfect crystal, and the semilocal search for the defect's structures."]}}